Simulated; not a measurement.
{"fragment": "NO", "formula": "NO", "face": "RuAl(100)", "about": "Part of a network of reactions for the thermal atomic layer deposition of RuAl on itself. The slab was cut from the crystal at rev-vdW-DF2's lattice (a = 2.993 Å), and is 8.8 Å thick, with its lowest 57% of atoms held and Al outermost. In rev-vdW-DF2 it had the lowest surface energy of 8 endings of 5 low-index faces that aren't polar, each in its smallest cell, at chemical potentials midway between those of the film's equilibria with its two neighbouring solids. In rev-vdW-DF2's tests of this slab with Cl, CO and an adatom, a finer k-mesh than the energies' moved an energy of adsorption by up to 0.02 eV (0.9%), a wider cell (where the site was the same) by 0.02 eV (0.9%), and more held layers by 0.02 eV (1.2%), where the percentages are of those energies' mean size.", "method": "Plane-wave PAW DFT. rev-vdW-DF2 made the structures and vibrations, from starts that learned potentials proposed, and r²SCAN+rVV10, optB88-vdW and RPBE are single points on those structures. optB88-vdW is close kin to rev-vdW-DF2, so their agreement shows little, and RPBE has no dispersion, so it binds large fragments too weakly. A star marks what is adsorbed. Each fragment is alone in its cell on a clean face, where a film that grows is crowded and rough. Energies are electronic, with no zero-point energy unless they say so. The slab is Al48Ru36, with its lowest 48 atoms held, in a cell of 1.07 nm² by 25 Å, with a dipole correction. Its k-mesh is 2×2 shifted for structures and 3×3 for energies, which are extrapolated from a Gaussian smearing of 0.2 eV. Each energy had a search for lower electronic states. rev-vdW-DF2's also tested for a magnet, and the other methods have spin only where it found one. Free molecules and solids were relaxed in rev-vdW-DF2 too, in cells and meshes of their own, and each method has one cutoff for them and the slab. Atoms count as bonded within 1.22 times the sum of their covalent radii plus 0.1 Å, and hollows of different stacking aren't told apart. Wavenumbers are with the slab held still, so by the reduced mass the stretch of a bond to one of its atoms is too low, by up to about half where that atom is much the lighter.", "search": "The learned potential PET-MAD relaxed 40 starts, which were made by docking it at random sites. It then tried 16 changes to the lowest. Another learned potential relaxed 48 more starts. DFT relaxed 2 of the proposed structures.", "known_errors": ["Against 9 binding energies of H, O and small molecules on Ru, Rh and Ir, derived from measurements, the mean absolute error was 0.33 eV (29% of the mean size) in rev-vdW-DF2, 0.49 (43%) in r²SCAN+rVV10, 0.33 (29%) in optB88-vdW and 0.29 (25%) in RPBE. In rev-vdW-DF2, all of them were too strong. RPBE's error is mostly that of NH₃ and two alkanes, which it binds too weakly or not at all. In rev-vdW-DF2, 7 differences between them of over 0.2 eV (0.61 on average) were 25% off, and 100% had the right sign. So rev-vdW-DF2 missed our pass mark (0.2 eV and 25%, with differences under 50% off and 85% right in sign). Trends between faces are barely tested. No measured case had a halogen, a precursor or a large ligand, or was on Mo or a compound.", "A random 75 early fragments were searched again, about three times as hard and from another seed. In rev-vdW-DF2 that found a state over 0.1 eV lower (3% of a mean formation energy) in 6 of them, by at most 0.8 eV. The larger ones among them had had about 50 to 65 starts on PET-MAD, where later ones have 112."], "adsorption_energy_eV": {"reaction": "NO(g) → NO*", "unpaired_electrons_in_the_gas": 1, "rev-vdW-DF2": -3.3, "r²SCAN+rVV10": -3.19, "optB88-vdW": -3.39, "RPBE": -2.51, "range": "0.88 eV, 28% of their mean size (0.20 eV without RPBE)", "signs": "agree"}, "formation_energy_eV": {"reaction": "NH3(g) + H2O(g) → NO* + 2.5 H2(g)", "rev-vdW-DF2": 0.92, "r²SCAN+rVV10": 1.27, "optB88-vdW": 0.71, "RPBE": 1.59, "range": "0.88 eV, 78% of their mean size (0.56 eV without RPBE)", "signs": "agree"}, "desorption": {"about": "Whole, by detailed balance with an ideal gas, assuming that every collision sticks with no barrier, on 15 sites a nm². It may react sooner. The adsorbate's atoms vibrate harmonically on a rigid slab, with imaginary modes and those under 50 cm⁻¹ raised to that, which understates the entropy of what is loosely bound.", "°C": [200, 300, 400], "rev-vdW-DF2_zero_point_change_on_adsorbing_eV": 0.04, "free_energy_of_adsorption_at_10_Pa_eV": {"rev-vdW-DF2": [-2.04, -1.78, -1.53], "r²SCAN+rVV10": [-1.94, -1.68, -1.42], "optB88-vdW": [-2.14, -1.88, -1.62], "RPBE": [-1.25, -0.99, -0.74]}, "log10_rate_constant_per_s": {"rev-vdW-DF2": [-17.6, -11.6, -7.3], "r²SCAN+rVV10": [-16.5, -10.6, -6.6], "optB88-vdW": [-18.6, -12.4, -8.0], "RPBE": [-9.2, -4.6, -1.4], "range": [9.4, 7.8, 6.6], "range_without_RPBE": [2.1, 1.8, 1.4]}}, "in_rev-vdW-DF2": {"bonded": "N to 2 Al and 1 Ru; O to 2 Al", "bonds_to_the_slab_Å": {"N1–Al(s)": [1.91, 1.91], "N1–Ru(s)": [2.31], "O2–Al(s)": [1.95, 1.95]}, "own_bonds_Å": {"N1–O2": 1.57}, "bader_charge_e": -2.38, "bader_charges_e": {"N1": -1.28, "O2": -1.11}, "work_function_eV": {"clean": 3.36, "with_it": 3.77}, "d_band_centre_of_the_bonded_atoms_when_clean_eV": -1.24, "largest_move_of_a_slab_atom_Å": 0.17, "wavenumbers_cm-1": "268 325 334 393 564 627", "structure_Å": "N1 0.00 0.00 0.83; O2 0.82 1.23 1.36; Ru(s) 0.28 0.41 -1.42; Al(s) -1.76 0.06 0.10; Al(s) 0.73 -1.60 0.10; Al(s) -0.02 2.46 0.09; Al(s) 2.27 0.93 0.09"}, "run_times": ["a search for a fragment's poses with the learned potential PET-MAD (86 atoms): 164 s on 16 vCPUs (AMD EPYC).", "relaxations with a learned potential, and not DFT (86 atoms): 4 s on one shared H100.", "rev-vdW-DF2 relaxation of a slab, 3 runs (84 to 86 atoms): 28 to 167 s each on 16 vCPUs (AMD EPYC).", "rev-vdW-DF2 single point on a slab, with a search for lower electronic states, 3 runs (84 to 86 atoms): 19 to 337 s each on 16 vCPUs (AMD EPYC).", "r²SCAN+rVV10 single point on a slab, with a search for lower electronic states, 2 runs (84 to 86 atoms): 89 to 172 s each on 16 vCPUs (AMD EPYC).", "optB88-vdW single point on a slab, with a search for lower electronic states, 2 runs (84 to 86 atoms): 42 to 68 s each on 16 vCPUs (AMD EPYC).", "RPBE single point on a slab, with a search for lower electronic states, 2 runs (84 to 86 atoms): 21 to 43 s each on 16 vCPUs (AMD EPYC).", "rev-vdW-DF2 force constants of an adsorbate by finite differences in the DFT code (86 atoms): 167 s on 16 vCPUs (AMD EPYC)."]}